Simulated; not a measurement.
{"formula": "SrCaSe2", "space_group": "P6_3/mmc", "property": "refractive index and optical absorption", "method": {"name": "r²SCAN+rVV10 by independent particles, moved to HSE06's gap, without excitons, local fields, phonons or spin–orbit coupling", "program": "dft", "known_error": "In our tests on 54 crystals with direct gaps over 1.2 eV, it missed the refractive index measured below the gap by 3% on average, while Abbe numbers were about a quarter too high, and absorption near the edge was often only half the measured."}, "notes": ["The onsets share the error of HSE06's gap. In our tests on 150 semiconductors to which it gave 1 to 4 eV, HSE06 missed the measured gap by 0.3 eV on average, and was up to about 1 eV too narrow in ionic ones.", "Coordinates of k are in the reciprocal axes of the conventional cell.", "The remaining notes are on the crystal's structure and ground state.", "The gap in r²SCAN+rVV10 is typically 20 to 30% too narrow, by our tests."], "caution": "The crystal's structure or ground state is in some doubt; see the notes after the results.", "structure": {"cell": {"a": 4.241, "c": 14.414}, "sites": [["Sr", "2c", "1/3", "2/3", 0.25], ["Ca", "2a", 0, 0, 0], ["Se", "4f", "1/3", "2/3", 0.6166]], "relaxed_in": "r²SCAN+rVV10", "starting_structure": "a calculated one from the Alexandria database"}, "values": {"refractive_index_at_long_wavelengths": 2.22, "electronic_permittivity": 4.93, "refractive_index_at_589_nm": 2.33, "refractive_index_at_589_nm_by_polarisation": {"across c": 2.31, "along c": 2.38}, "birefringence_at_long_wavelengths": 0.05, "birefringence_at_589_nm": 0.07, "abbe_number": 15, "onset_of_direct_absorption_at_1_per_μm_eV": 3.54, "onset_above_band_gap_eV": 0.76, "onset_of_direct_absorption_at_10_per_μm_eV": 3.8, "direct_absorption_at_589_nm_per_μm": 0, "efficiency_of_an_ideal_solar_cell_0.5_μm_thick_by_direct_absorption_percent": 0.8}, "ground_state": {"method": "r²SCAN+rVV10", "program": "dft", "energy_above_hull_meV_per_atom": 62, "magnetic_order": "none"}, "notes_on_the_results": {"notes": ["Every transition is moved up by 0.56 eV, which makes the least direct gap 3.54 eV, as in HSE06. The band gap in HSE06 is 2.78 eV, and without phonons nothing is absorbed between the two.", "The transition across r²SCAN+rVV10's least direct gap, at a point near k = (0.4, 0, 0), is allowed: its Kane energy 2|p|²/m is 1.13 eV, as a mean over polarisations (0.00 across c and 3.4 along c).", "Some polarisation reaches 1 per μm at 3.54 eV, and at 3.75 eV all of them do, a spread of 0.20 eV. By axis, it is first reached at 3.75 eV across c and 3.54 eV along c.", "Up to 11 eV, the mean ε₂, smoothed by 0.1 eV, has peaks of 4.9 at 4.6 eV and 7.8 at 7.1 eV.", "Sunlight (AM1.5G) offers 3.2 mA/cm² above the band gap of 2.78 eV, of which a film 500 nm thick on a mirror, with no reflection at its front, absorbs 0.4 by direct transitions. With only the radiative loss of a perfect absorber with that gap, a film's efficiency would be 0.8%. With so indirect a gap a real film also absorbs with a phonon's help, as silicon does, and could be far more efficient.", "The remaining notes are on the crystal's structure and ground state.", "Another structure of this formula, one from Alexandria in space group R-3m, lies 52 meV per atom below the crystal."]}, "run_times": {"this_property": ["HSE06 single point with band energies (8 atoms, 54 k-points, bands at 3 k-points): 16 s on 16 vCPUs (AMD EPYC).", "r²SCAN+rVV10 single point with independent-particle optics (8 atoms, 98 k-points, 113 bands, k·p interpolation between the k-points): 69 s on 4 vCPUs (Intel Xeon).", "r²SCAN+rVV10 single point with independent-particle optics (8 atoms, 98 k-points, 1 k-point for the optics, 38 empty bands): 27 s on 4 vCPUs (Intel Xeon).", "Together these used 11 vCPU-minutes."]}}